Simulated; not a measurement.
{"formula": "Sr2GdUO6", "space_group": "Fm-3m", "property": "relaxed structure and formation energy", "method": {"name": "r²SCAN+U (U = 1 eV on uranium)", "program": "dft", "known_error": "On oxides and halides of Ce and uranium in our tests, it missed measured formation enthalpies by 0.04 eV per atom on average."}, "notes": ["A learned potential took the relaxation's first steps, and DFT finished it. No distortion of lower symmetry was looked for, except any that an order of spins or orbitals brings, so the crystal may be unstable against one.", "The values with spin–orbit coupling rest on a further run, with no atom moved and the spins started along c. All the others leave it out.", "The hull is built from a list of measured and predicted phases of these elements, in the same method. Most of those were relaxed by a learned potential and then loosely by DFT, which in a few left the potential's cell as it was.", "The energies of the metals with a U, and of O₂, F₂ and Cl₂, each have a shift that is fitted to measured formation enthalpies.", "Our list of phases has no other structure of this formula, so none was compared.", "The moments on uranium are the spins alone, without the orbital moment, which opposes the spin and is usually as large or larger. The real moments on uranium, and their order, may be quite different, or they may vanish.", "Uranium has no stable isotope, so this crystal is radioactive.", "The formation energy isn't corrected for spin–orbit coupling.", "In our tests on UO₂, CeO₂ and CeF₃, the gap in r²SCAN+U was about 1 to 3 eV too narrow (against the measured gaps in Chen and Kaltsoyannis, J. Phys. Chem. C 126, 11426, 2022; Lukens et al., Chemical Science, 2023; and Itoh et al., Journal of Luminescence, 2009).", "With spin–orbit coupling a gap in r²SCAN+U is usually too narrow, so it needn't be nearer the real one than the gap without.", "r²SCAN+U can choose the wrong magnetic order, or give one to a crystal that really has none."], "caution": "Some of these results are doubtful; see the notes after them.", "structure": {"cell": {"a": 8.719}, "sites": [["Sr", "8c", 0.25, 0.25, 0.25], ["Gd", "4a", 0, 0, 0], ["U", "4b", 0.5, 0.5, 0.5], ["O", "24e", 0.256, 0, 0]], "relaxed_in": "r²SCAN+U (U = 1 eV on uranium)", "before_relaxation": {"source": "a guess, made by putting other elements into a known structure and scaling its cell", "space_group": "Fm-3m", "cell": {"a": 8.995}, "sites": [["Sr", "8c", 0.25, 0.25, 0.25], ["Gd", "4a", 0, 0, 0], ["U", "4b", 0.5, 0.5, 0.5], ["O", "24e", 0.2571, 0, 0]]}}, "values": {"formation_energy_eV_per_atom": -3.402, "energy_above_hull_meV_per_atom": 138, "band_gap_eV": 2.51, "gap_is_direct": false, "least_direct_gap_eV": 2.53, "density_g_per_cm3": 6.68, "volume_Å3_per_atom": 16.57, "magnetic_order": "ferromagnetic", "kind_of_order_is_decided_in_this_method": false, "net_moment_μB_per_formula_unit": 8.0, "band_gap_with_spin_orbit_eV": 2.36, "dimensions_of_bonding": 3, "is_polar": false, "nearest_neighbours_Å": {"U–O": 2.13, "Gd–O": 2.23, "Sr–O": 3.08}, "neighbours": {"Sr": "12 O at 3.08 Å [SrO₁₂ cuboctahedron]", "Gd": "6 O at 2.23 Å [GdO₆ octahedron]", "U": "6 O at 2.13 Å [UO₆ octahedron]", "O": "1 U at 2.13 Å, 1 Gd at 2.23 Å and 4 Sr at 3.08 Å"}, "shortest_distances_of_other_pairs_Å": {"Sr–Gd": 3.78, "Sr–U": 3.78}, "lowest_mixture_of_other_formulas": [{"formula": "Sr4U2O9", "space_group": "P2_1/c", "share_of_atoms": 0.75, "formation_energy_eV_per_atom": -3.45, "structure_is_from": "the Materials Project"}, {"formula": "Gd2O3", "space_group": "Ia-3", "share_of_atoms": 0.25, "formation_energy_eV_per_atom": -3.81, "structure_is_from": "the Materials Project"}], "energy_above_that_mixture_meV_per_atom": 138}, "notes_on_the_results": {"notes": ["Through its 12 O, Sr shares faces with 6 Sr, 4 Gd and 4 U, and corners with 12 Sr. Through its 6 O, Gd shares faces with 8 Sr, and corners with 6 U. Through its 6 O, U shares faces with 8 Sr, and corners with 6 Gd.", "The formation energy is relative to fcc Sr (ferromagnetic in r²SCAN, unlike the real metal; the moments lower that metal by about 8 meV per Sr atom), ferromagnetic hcp Gd, uranium's fitted energy and O₂'s fitted energy.", "The magnetic order is undecided, since the lowest states are too close to rank with confidence.", "Occupations of the f shells' natural orbitals, out of 1 for each spin, with U = 1 eV on uranium: U, majority 0.99, 0.24 × 3, 0.08 × 3 and minority 0.18 × 3, 0.08 × 3, 0.00. These 5f orbitals are found without spin–orbit coupling, which would mix them, so the real states are combinations of them.", "The electrons with a U may settle in several states, and this is the lowest that a search found in this cell.", "The band gap is indirect, from W to Γ. Both edges of the gap belong to the majority spin. The least direct gap within one spin lies at Γ."]}, "run_times": {"relaxation_and_ground_state": ["The learned potential PET-OMat, first guess at the structure, which DFT may not use (10 atoms): 9 s on 4 vCPUs (Intel Xeon).", "r²SCAN+U single point, 12 runs (spin-polarised): from 11 s (10 atoms, 3×3×3 k-mesh, light settings) to 2.7 min (40 atoms, 16 k-points, light settings) on 4 vCPUs (Intel Xeon), summing to 8.0 min.", "r²SCAN+U single point, 2 runs (spin-polarised): 55 s (20 atoms, 108 k-points) and 80 s (40 atoms, 54 k-points) on 16 vCPUs (Intel Xeon).", "r²SCAN+U search for the lowest filling of the orbitals, 2 runs (10 atoms, 16 k-points, spin-polarised, light settings): 10 to 88 s each on 4 vCPUs (Intel Xeon).", "r²SCAN+U relaxation (10 atoms, 4×4×4 k-mesh, spin-polarised, 5 steps): 63 s on 4 vCPUs (Intel Xeon).", "r²SCAN+U single point with band energies, 3 runs (10 atoms, spin-polarised): from 39 s (4×4×4 k-mesh, bands at 11 k-points) to 49 s (6×6×6 k-mesh, bands at 34 k-points) on 4 vCPUs (Intel Xeon), summing to 2.1 min.", "r²SCAN+U+SOC single point with band energies (10 atoms, 4×4×4 k-mesh, bands at 11 k-points): 3.4 min on 4 vCPUs (Intel Xeon).", "r²SCAN+U+SOC single point with band energies (10 atoms, 4×4×4 k-mesh, with a search for the band edges over many further k-points): 68 s on 16 vCPUs (Intel Xeon).", "Together these used 2.0 vCPU-hours."]}}